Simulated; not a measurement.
{"formula": "Ir2FeGa", "space_group": "I4/mmm", "property": "relaxed structure and formation energy", "method": {"name": "r²SCAN", "program": "our DFT code", "known_error": "On magnetic metals in our tests, it missed measured formation enthalpies by 0.08 eV per atom and volumes by 2% on average. Its competing phases and elements may have used any of our builds. Put on one zero, their energies agreed within 0.13 meV per atom in nine of ten, but about one magnetic run in fifty ended in another state."}, "notes": ["The values with spin–orbit coupling rest on a further run, with no atom moved and the spins started along c. All the others leave it out. In our tests on six compounds, our DFT code and VASP differed by 0.01 eV per atom on average in the coupling's effect on the formation energy.", "The hull is built from a list of measured and predicted phases of these elements, in the same method. Most of those were relaxed by a learned potential and then loosely by DFT, which in a few left the potential's cell as it was.", "In our tests the cohesive energies of 22 transition metals missed by 0.4 eV per atom on average, and a compound carries its elements' errors in proportion.", "The states at the Fermi level are averaged over about 0.1 eV.", "r²SCAN puts the magnetic metals Cr, Fe and Co too low in energy beside many of their compounds, so one that has been made can seem unstable, most of all where that element is among its competing phases. In our tests, the formation energies of CoSb, Co₂P, Zr₂Co, HfCo₂, FeGe, FeSi and Cr₃Si lay about 0.1 to 0.2 eV per atom above measured ones, but those of Pt's alloys with Cr or Fe (CrPt₃, FePt, FePt₃ and Fe₃Pt) lay about as far below.", "r²SCAN can give a metal moments that are too large, or that the real one lacks, and can choose the wrong order."], "caution": "Some of these results are doubtful; see the notes after them.", "values": {"formation_energy_eV_per_atom": -0.35, "energy_above_hull_meV_per_atom": 0, "cohesive_energy_eV_per_atom": 5.79, "band_gap_eV": 0.0, "states_at_fermi_level_per_eV_per_atom": 0.43, "unenhanced_sommerfeld_coefficient_mJ_per_K2_per_mol_of_atoms": 1.02, "density_g_per_cm3": 15.45, "volume_Å3_per_atom": 13.7, "magnetic_order": "ferromagnetic", "kind_of_order_is_decided_in_this_method": true, "net_moment_μB_per_formula_unit": 4.62, "formation_energy_with_spin_orbit_eV_per_atom": -0.329, "band_gap_with_spin_orbit_eV": 0.0, "states_at_fermi_level_with_spin_orbit_per_eV_per_atom": 0.41, "dimensions_of_bonding": 3, "is_polar": false, "nearest_neighbours_Å": {"Ir–Fe": 2.61, "Ir–Ga": 2.61}, "neighbours": {"Ir": "4 Fe at 2.61 Å, 4 Ga at 2.61 Å and 6 Ir (4 at 2.97 and 2 at 3.10 Å)", "Fe": "8 Ir at 2.61 Å and 4 Ga at 2.97 Å", "Ga": "8 Ir at 2.61 Å and 4 Fe at 2.97 Å"}, "lowest_mixture_of_other_formulas": [{"formula": "FeIr4Ga3", "space_group": "P4/mmm", "share_of_atoms": 0.667, "formation_energy_eV_per_atom": -0.39, "structure_is_from": "Alexandria"}, {"formula": "FeIr", "space_group": "Pm-3m", "share_of_atoms": 0.333, "formation_energy_eV_per_atom": -0.2, "structure_is_by_analogy": true}], "energy_above_that_mixture_meV_per_atom": -23}, "structure": {"cell": {"a": 4.204, "c": 6.205}, "sites": [["Ir", "4d", 0, 0.5, 0.25], ["Fe", "2a", 0, 0, 0], ["Ga", "2b", 0, 0, 0.5]], "relaxed_in": "r²SCAN", "before_relaxation": {"source": "a calculated one from the Open Quantum Materials Database", "space_group": "I4/mmm", "cell": {"a": 4.036, "c": 6.836}, "sites": [["Ir", "4d", 0, 0.5, 0.25], ["Fe", "2a", 0, 0, 0], ["Ga", "2b", 0, 0, 0.5]]}}, "notes_on_the_results": {"notes": ["DFT reaches this structure both by itself and after a learned potential has taken the relaxation's first steps. No distortion of lower symmetry was looked for, except any that an order of spins or orbitals brings, so the crystal may be unstable against one.", "The formation energy is relative to fcc Ir, ferromagnetic bcc Fe and α-Ga.", "Another structure of this formula, one from the Materials Project in space group Fm-3m, is level with the crystal, and has nearly the same volume."]}, "run_times": {"relaxation_and_ground_state": ["The learned potential PET-OMat, first guess at the structure, which DFT may not use (4 atoms): 13 s on 4 vCPUs (Intel Xeon).", "Our DFT code, r²SCAN single point, 16 runs: from 4 s (4 atoms, 800 k-points, spin-polarised, light settings) to 33 s (16 atoms, 200 k-points, spin-polarised, light settings) on 4 vCPUs, summing to 3.4 min.", "Our DFT code, r²SCAN single point, 6 runs (spin-polarised): from 6 s (8 atoms, 500 k-points, light settings) to 27 s (8 atoms, 810 k-points) on 16 vCPUs, summing to 69 s.", "Our DFT code, r²SCAN relaxation, 3 runs (4 atoms, spin-polarised): from 10 s (245 k-points, 6 steps) to 24 s (9×9×9 k-mesh, 5 steps) on 4 vCPUs (Intel Xeon), summing to 45 s.", "Our DFT code, r²SCAN relaxation, 3 runs (spin-polarised): from 9 s (4 atoms, 16×16×16 k-mesh, 6 steps) to 23 s (8 atoms, 810 k-points, 9 steps) on 16 vCPUs (AMD EPYC), summing to 51 s.", "Our DFT code, r²SCAN single point with band energies (4 atoms, 16×16×16 k-mesh, bands at 349 k-points, spin-polarised): 9 s on 16 vCPUs (AMD EPYC).", "Our DFT code, r²SCAN single point with density of states (4 atoms, 14×14×14 k-mesh, spin-polarised): 26 s on 4 vCPUs (Intel Xeon).", "Our DFT code, r²SCAN+SOC single point with density of states (4 atoms, 14×14×14 k-mesh): 17 s on 16 vCPUs (Intel Xeon).", "Together these used 58 vCPU-minutes."]}}